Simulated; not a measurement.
{"formula": "InGaSe2", "space_group": "I4/mcm", "property": "band gap", "method": {"name": "HSE06, without phonons or spin–orbit coupling, but for the values that name the coupling", "program": "dft", "known_error": "In our tests HSE06 closed several narrow gaps, of up to 0.3 eV, and an optical one of 0.75 eV. A zero can also be false where the real crystal has a lower symmetry."}, "notes": ["The calculation keeps the crystal's symmetry, so it could miss a gap that needs orbitals or charges to order, or atoms to pair.", "The change that spin–orbit coupling makes to the gap is from HSE06 made self-consistent with it."], "caution": "The crystal's structure or ground state is in some doubt; see the notes after the results.", "structure": {"cell": {"a": 8.15, "c": 6.045}, "sites": [["In", "4c", 0, 0, 0], ["Ga", "4b", 0, 0.5, 0.25], ["Se", "8h", 0.163, 0.663, 0]], "relaxed_in": "r²SCAN+rVV10", "starting_structure": "a calculated one from the Materials Project"}, "values": {"band_gap_eV": 0.0, "band_gap_with_spin_orbit_eV": 0.0}, "ground_state": {"method": "r²SCAN+rVV10", "program": "dft", "energy_above_hull_meV_per_atom": 38, "band_gap_eV": 0.0, "magnetic_order": "none"}, "notes_on_the_results": {"notes": ["The valence and conduction bands overlap, by at least 0.55 eV.", "With the coupling, the valence and conduction bands overlap, by at least 0.55 eV.", "The remaining notes are on the crystal's structure and ground state.", "The crystal's relaxation began in space group I4cm with 8 atoms in the primitive cell, and ended within 0.03 Å of the higher symmetry of space group I4/mcm.", "Learned potentials relaxed some other structures of this formula and put them higher, and DFT didn't calculate them, so one may still be lower."]}, "run_times": {"this_property": ["HSE06 single point with band energies (8 atoms, 5×5×5 k-mesh, bands at 6 k-points): 30 s on 16 vCPUs (AMD EPYC).", "r²SCAN+SOC single point with band energies (8 atoms, 160 k-points, with a search for the band edges over many further k-points): 18 s on 16 vCPUs (AMD EPYC).", "HSE06+SOC single point with band energies (8 atoms, 5×5×5 k-mesh, bands at 4 k-points): 2.5 min on 32 vCPUs (AMD EPYC).", "r²SCAN single point, 2 runs (8 atoms): 6 s (45 k-points) and 15 s (8×8×8 k-mesh) on 4 vCPUs (AMD EPYC).", "r²SCAN single point with band energies, 2 runs (8 atoms, 256 k-points): 8 s (bands at 146 k-points) and 15 s (bands at 353 k-points) on 16 vCPUs (AMD EPYC).", "r²SCAN single point with band energies, 2 runs (8 atoms, 256 k-points): 15 s (bands at 10 k-points) and 17 s (bands at 19 k-points) on 4 vCPUs (AMD EPYC).", "Together these used 1.7 vCPU-hours."]}}